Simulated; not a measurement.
{"formula": "Y3Zn8Ga3", "space_group": "Immm", "property": "relaxed structure and formation energy", "method": {"name": "r²SCAN", "program": "dft", "known_error": "On alloys and other crystals with few anions or none in our tests, it missed measured formation enthalpies by 0.05 eV per atom and volumes by 1.5% on average. Its competing phases and elements may have used any of our builds. Put on one zero, their energies agreed within 0.13 meV per atom in nine of ten, but about one magnetic run in fifty ended in another state."}, "notes": ["A learned potential took the relaxation's first steps, and DFT finished it. No distortion of lower symmetry was looked for, except any that an order of spins or orbitals brings, so the crystal may be unstable against one.", "The hull is built from a list of measured and predicted phases of these elements, in the same method. Most of those were relaxed by a learned potential and then loosely by DFT, which in a few left the potential's cell as it was.", "In our tests the cohesive energies of 22 transition metals missed by 0.4 eV per atom on average, and a compound carries its elements' errors in proportion.", "The states at the Fermi level are averaged over about 0.1 eV.", "A label such as Y1 counts that element's sites, in the structure's order.", "The formation energy is relative to hcp Y (ferromagnetic in r²SCAN, unlike the real metal; the moments lower that metal by about 40 meV per Y atom), hcp Zn and α-Ga.", "Our list of phases has no other structure of this formula, so none was compared."], "structure": {"cell": {"a": 4.201, "b": 9.568, "c": 12.381}, "sites": [["Y", "2a", 0, 0, 0], ["Y", "4i", 0, 0, 0.3125], ["Zn", "8l", 0, 0.2716, 0.1428], ["Zn", "8l", 0, 0.3705, 0.3361], ["Ga", "2d", 0.5, 0, 0.5], ["Ga", "4h", 0, 0.2165, 0.5]], "relaxed_in": "r²SCAN", "before_relaxation": {"source": "a calculated one from the Alexandria database", "space_group": "Immm", "cell": {"a": 4.269, "b": 9.643, "c": 12.452}, "sites": [["Y", "2a", 0, 0, 0], ["Y", "4i", 0, 0, 0.3114], ["Zn", "8l", 0, 0.2714, 0.1425], ["Zn", "8l", 0, 0.3708, 0.3365], ["Ga", "2d", 0.5, 0, 0.5], ["Ga", "4h", 0, 0.2129, 0.5]]}}, "values": {"formation_energy_eV_per_atom": -0.436, "energy_above_hull_meV_per_atom": 54, "cohesive_energy_eV_per_atom": 2.77, "band_gap_eV": 0.0, "states_at_fermi_level_per_eV_per_atom": 0.35, "unenhanced_sommerfeld_coefficient_mJ_per_K2_per_mol_of_atoms": 0.82, "density_g_per_cm3": 6.67, "volume_Å3_per_atom": 17.77, "magnetic_order": "none", "dimensions_of_bonding": 3, "is_polar": false, "nearest_neighbours_Å": {"Zn–Zn": 2.48, "Zn–Ga": 2.51, "Y–Zn": 3.05}, "neighbours": {"Y1": "12 Zn (4 at 3.14 and 8 at 3.17 Å) and 4 Ga at 3.43 Å", "Y2": "10 Zn (4 at 3.05, 4 at 3.08 and 2 at 3.34 Å) and 4 Ga (2 at 3.11 and 2 at 3.13 Å)", "Zn1": "3 Zn (2 at 2.52 and 1 at 2.57 Å), 3 Ga (2 at 2.75 and 1 at 2.81 Å) and 4 Y (2 at 3.08, 1 at 3.14 and 1 at 3.34 Å)", "Zn2": "4 Zn (1 at 2.48, 2 at 2.52 and 1 at 2.57 Å), 1 Ga at 2.51 Å and 4 Y (2 at 3.05 and 2 at 3.17 Å)", "Ga1": "4 Zn at 2.81 Å, 4 Ga at 2.95 Å and 4 Y at 3.13 Å [cuboctahedron]", "Ga2": "6 Zn (2 at 2.51 and 4 at 2.75 Å), 2 Ga at 2.95 Å and 4 Y (2 at 3.11 and 2 at 3.43 Å)"}, "shortest_distances_of_other_pairs_Å": {"Y–Y": 3.87}, "lowest_mixture_of_other_formulas": [{"formula": "Y3Zn4Ga4", "space_group": "Immm", "share_of_atoms": 0.462, "formation_energy_eV_per_atom": -0.614, "structure_is_by_analogy": true}, {"formula": "Y2Zn17", "space_group": "R-3m", "share_of_atoms": 0.399, "formation_energy_eV_per_atom": -0.283, "structure_is_from": "the Materials Project"}, {"formula": "YZnGa", "space_group": "P6_3mc", "share_of_atoms": 0.139, "formation_energy_eV_per_atom": -0.677, "structure_is_by_analogy": true}], "energy_above_that_mixture_meV_per_atom": 54}, "notes_on_the_results": {"notes": ["No lower state came from starting with parallel spins."]}, "run_times": {"relaxation_and_ground_state": ["The learned potential PET-MAD, first guess at the structure, which DFT may not use (14 atoms): 11 s on 4 vCPUs (AMD EPYC).", "r²SCAN single point, 4 runs (14 atoms): from 11 s (135 k-points, light settings) to 25 s (135 k-points, spin-polarised, light settings) on 4 vCPUs (AMD EPYC), summing to 74 s.", "r²SCAN single point (14 atoms, 400 k-points): 11 s on 16 vCPUs (AMD EPYC).", "r²SCAN relaxation (14 atoms, 160 k-points, 5 steps): 12 s on 16 vCPUs (AMD EPYC).", "r²SCAN single point with band energies (14 atoms, 192 k-points, bands at 166 k-points): 15 s on 16 vCPUs (AMD EPYC).", "Together these used 16 vCPU-minutes."]}}